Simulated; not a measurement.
{"formula": "Ti4ON3", "space_group": "Pm-3m", "property": "vacancy", "of": {"defect": "Ti vacancy", "site": ["Ti", "3c", 0, 0.5, 0.5], "charge": 0}, "method": {"name": "r²SCAN supercell, relaxed in a fixed cell", "program": "dft", "known_error": "In 25 pure metals the vacancy's energy was 0.3 eV from the measured one on average and up to 1.1 eV off; no alloy or metallic compound was checked, and of magnetic compounds only two oxides, whose O vacancies were 0.3 and 0.9 eV too high."}, "notes": ["It is in a supercell of 72 atoms that repeats every 9.5 Å.", "In the compound the chemical potential of Ti is at most its element's, and wherever it is lower, the vacancy costs less by as much.", "An element's sites are numbered in the order in which the structure lists them."], "values": {"formation_energy_with_its_atom_put_in_its_element_eV": 1.37, "the_same_with_no_atom_moved_eV": 2.09, "element_as": "ω-Ti (space group P6/mmm, lower in r²SCAN than its usual form)", "change_of_net_moment_muB": 0.0}, "structure": {"cell": {"a": 4.238}, "sites": [["Ti", "1a", 0, 0, 0], ["Ti", "3c", 0, 0.5, 0.5], ["O", "1b", 0.5, 0.5, 0.5], ["N", "3d", 0.5, 0, 0]], "relaxed_in": "r²SCAN", "starting_structure": "an ordered model of a disordered alloy, made by putting other elements into a structure from the Materials Project or the Crystallography Open Database and relaxing it with the learned potential PET-OMat"}, "ground_state": {"method": "r²SCAN", "program": "dft", "energy_above_hull_meV_per_atom": 59, "magnetic_order": "none"}, "notes_on_the_results": {"notes": ["Of the sites that DFT relaxed, the cheapest is Ti2.", "Relaxing moves the nearest atoms: 2 O by 0.03 Å outwards on average; 4 N by 0.07 Å outwards on average.", "A learned potential (PET-OMat) gave DFT its first guess, and found no other low minimum by pushing the atoms around this vacancy. A further site was relaxed only with that potential, which puts Ti1 higher, though it can misrank them."]}, "run_times": {"this_property": ["The learned potential PET-OMat, relaxations of a supercell with a vacancy (71 atoms, 2 defect positions): 26 s on 16 vCPUs (Intel Xeon).", "r²SCAN relaxation in a fixed cell, 2 runs (3×3×3 k-mesh, 5 steps): 38 s (72 atoms) and 41 s (71 atoms) on 16 vCPUs (AMD EPYC).", "r²SCAN single point, 5 runs: from 24 s (8 atoms, 1,944 k-points) to 2.8 min (71 atoms, 6×6×6 k-mesh) on 16 vCPUs (AMD EPYC), summing to 5.2 min.", "r²SCAN single point (8 atoms, 243 k-points): 13 s on 4 vCPUs (AMD EPYC).", "Together these used 1.9 vCPU-hours.", "Its runs, timed or not, include those on the perfect crystal, but not any shared ones behind its element's energy."]}}